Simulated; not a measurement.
{"subject": "Diffusion of one Sn adatom on W(211)", "series": ["Adatoms on W(211), in which the adatom changes", "Sn adatoms on metals' bcc (211) faces, in which the substrate's metal changes"], "substrate": "The cell has W₈₄ and one adatom, in 10.93 × 13.38 Å at 90°, and is 23.1 Å high. It was cut from the bcc crystal (a = 3.154 Å in PBEsol), with close-packed rows along x, and its lowest 36 atoms are held. The clean slab was relaxed in each semilocal method, also from one random shake, which found nothing lower by over 0.02 eV. No other reconstruction was tried, whatever the real face does.", "method": {"PBEsol": "Plane-wave PAW in the DFT code, with a cutoff of 420 eV (the middle of a smooth one), 3 × 3 k-points centred on Γ, Gaussian smearing of 0.15 eV extrapolated to zero, and a dipole correction. Sites and saddles were run without spin, unless a test of each found a lower magnetic state. Each site and saddle is converged to 0.03 eV/Å on DFT's own forces, and each saddle's DFT curvature along its path is negative or nearly zero, unless a doubt says otherwise. Forces had an SCF tolerance of 1e-6 eV an atom, which is looser than the default. Each energy had the default, and the program's search for lower electronic states. In a magnetic slab that search keeps the order of the slab's moments.", "r²SCAN+rVV10": "Converged in the same way at its own lattice constant (+0.2%), with a cutoff of 450 eV. Its points began at PBEsol's, and it had no search of its own for other sites or paths.", "RPBE": "Converged in the same way at its own lattice constant (+1.4%), with a cutoff of 420 eV. Its points began at PBEsol's, and it had no search of its own for other sites or paths.", "search": "The learned potential PET-MAD-S v1.6.0, corrected to this case's 18 PBEsol points, proposed the structures. From 9 unlike places it found 1 site and traced 2 paths between sites, and 2 exchanges with one surface atom, of which DFT followed the lowest if it came within about 0.6 eV of the hops. Every energy here is DFT's, but which sites a saddle joins, and the stability of each point in other directions, rest on that corrected potential. An exchange that DFT didn't follow can still end far below the adatom's lowest site.", "left_out": "The energies have no zero-point or thermal part, and no spin–orbit coupling. The cell is neutral, and the surface has no defects but those named."}, "known_errors": ["Against 87 measured barriers on flat faces, mostly of metals, r²SCAN+rVV10's median error is 26% (0.08 eV), more often too high than too low, which misses our mark of 20%. Between cases that share an adatom or a substrate and differ by over 0.1 eV, it has the right order in 169 of 186 pairs, with a mean error of 47% of the mean difference. The measurements have errors too, and those of different laboratories sometimes differ severalfold. On the 67 that all three have, the median errors are 25% in r²SCAN+rVV10, 26% in PBEsol and 19% in RPBE.", "Against 26 measured adsorption energies of metal atoms, nearly all on metals, r²SCAN+rVV10's median error is 26% (0.53 eV; always guessing the measured median gives 15%), and it binds too strongly in 21. That misses our mark of 10%.", "A harder search from other starts, begun on another potential, was made for 24 random cases of this sort. It changed none of 31 barriers by over 0.03 eV, and 2 more had a value in only one of the searches. Rearranged structures are only met by chance, and it met one over 0.1 eV below the usual search's lowest in 1 of those cases. In one its lowest site was 1.6 eV (20%) higher.", "In 15 random cases on flat metals, two more layers with a finer k-mesh and more vacuum changed barriers by a mean of 0.01 eV (2% of their mean size) and at most 0.03 eV, and adsorption energies by a mean of 0.04 eV (1% or less of their mean size) and at most 0.14 eV. In 1 case the larger cell gave no barrier. In one more the two cells' lowest sites were unlike structures, 2.8 eV apart.", "In 11 random cases on flat metals, a wider cell changed barriers by a mean of 0.01 eV (3% of their mean size) and at most 0.07 eV, and adsorption energies by a mean of 0.04 eV (1% of their mean size) and at most 0.11 eV. In one more the two cells' lowest sites were unlike structures, 1.1 eV apart."], "meanings": "An adsorption energy is from the clean slab and the free atom, and is negative where the atom binds. A barrier for hopping is the highest saddle on the lowest route that was found from the adatom's lowest site to a copy of it, less that site's energy. A structure counts as rearranged, and not as a site, if an atom of the slab has left its place, or if the adatom lies over 2 Å below where it would touch the slab from above (by covalent radii).", "doubts": ["Some of these results are doubtful; see the notes after them."], "energies_eV": {"barrier for hopping, in the easiest direction": {"PBEsol": 0.352, "r²SCAN+rVV10": 0.384, "RPBE": 0.301}, "barrier for hopping, in any other direction": {"PBEsol": 1.574, "r²SCAN+rVV10": 1.59, "RPBE": 1.308}, "adsorption energy": {"PBEsol": -5.45, "r²SCAN+rVV10": -5.425, "RPBE": -4.476}}, "agreement_between_methods": ["The barrier for hopping spans 0.083 eV among these 3 methods, or 24% of their mean size.", "The adsorption energy spans 0.974 eV among these 3 methods, or 19% of their mean size.", "They agree on the sign of each energy that more than one of them gives."], "rates_per_second": {"about": "At 25, 100, 250 and 400 °C, for crossing one copy of that saddle from the site that its barrier counts from, by transition-state theory with no tunnelling or recrossing. Every method takes PBEsol's prefactors, which treat the adatom alone, on a held slab, as a quantum harmonic oscillator. The prefactors haven't been checked against measurements, and an error of 0.1 eV in a barrier changes a rate 49-fold at 25 °C and 5.6-fold at 400 °C.", "hopping, in the easiest direction": {"prefactor": "1.8e12, 1.8e12, 1.8e12, 1.8e12 (from vibrations of 1.7, 3.4 and 4.0 THz at the site, and 3.3 and 4.0 THz across the saddle)", "PBEsol": "2.0e6, 3.2e7, 7.4e8, 4.2e9", "r²SCAN+rVV10": "5.9e5, 1.2e7, 3.6e8, 2.4e9", "RPBE": "1.5e7, 1.6e8, 2.3e9, 1.0e10", "fastest_over_slowest": "25, 13, 6.3, 4.2"}, "hopping, in any other direction": {"prefactor": "2.7e12, 2.7e12, 2.6e12, 2.6e12 (from vibrations of 1.7, 3.4 and 4.0 THz at the site, and 2.1 and 4.3 THz across the saddle)", "PBEsol": "6.6e-15, 1.5e-9, 1.8e-3, 4.3e0", "r²SCAN+rVV10": "3.5e-15, 8.9e-10, 1.3e-3, 3.3e0", "RPBE": "2.1e-10, 5.7e-6, 6.6e-1, 4.3e2", "fastest_over_slowest": "5.8e4, 6.4e3, 5.2e2, 1.3e2"}}, "routes_in_PBEsol": {"barrier for hopping, in the easiest direction": "The route runs along the close-packed rows. On the corrected potential the route has 1 move, of 2.7 Å, and advances by (-2.7, 0.0) Å.", "barrier for hopping, in any other direction": "The route runs across the close-packed rows. On the corrected potential the route has 1 move, of 4.5 Å, and advances by (0.0, 4.5) Å."}, "sites_and_saddles_in_PBEsol": {"lowest site": {"nearest_neighbours_A": "1 W at 2.83, 2 W at 2.84, 1 W at 3.15, 1 W at 3.21, 1 W at 3.22", "height_over_the_clean_slab's_outermost_atom_A": 1.49, "most_displaced_atom_of_the_slab": "W, by 0.11 Å", "adatom's_Bader_charge_e": -0.12, "adatom's_Hirshfeld_moment_muB": 0.0, "change_in_the_work_function_eV": 0.09, "atoms_around_the_adatom_A": "Sn 0.00 0.00 0.00; W 0.92 0.00 -2.68; W -0.91 2.26 -1.47; W -0.90 -2.26 -1.47; W -1.86 0.00 -2.55; W 1.85 2.19 -1.46; W 1.85 -2.19 -1.46"}, "saddle of the hop in the easiest direction": {"energy_over_the_lowest_site_eV": 0.352, "nearest_neighbours_A": "2 W at 2.82, 1 W at 2.83", "height_over_the_clean_slab's_outermost_atom_A": 1.63, "most_displaced_atom_of_the_slab": "W, by 0.09 Å", "adatom's_Bader_charge_e": -0.04, "adatom's_Hirshfeld_moment_muB": 0.0, "change_in_the_work_function_eV": 0.09, "adatom's_rough_share_of_the_motion_along_the_path": 0.97, "atoms_around_the_adatom_A": "Sn 0.00 0.00 0.00; W 0.61 -2.24 -1.61; W 0.61 2.24 -1.61; W -0.36 0.00 -2.81; W -2.10 -2.21 -1.61; W -2.10 2.21 -1.61; W 2.37 0.00 -2.73; W -3.10 0.00 -2.72"}, "saddle of the hop in another direction": {"energy_over_the_lowest_site_eV": 1.574, "nearest_neighbours_A": "1 W at 2.74, 1 W at 2.76", "height_over_the_clean_slab's_outermost_atom_A": 2.4, "most_displaced_atom_of_the_slab": "W, by 0.04 Å", "adatom's_Bader_charge_e": 0.01, "adatom's_Hirshfeld_moment_muB": 0.0, "change_in_the_work_function_eV": 0.08, "adatom's_rough_share_of_the_motion_along_the_path": 0.99, "atoms_around_the_adatom_A": "Sn 0.00 0.00 0.00; W 1.37 0.00 -2.38; W -1.39 0.00 -2.39; W 0.35 -2.23 -3.50; W 0.35 2.23 -3.50; W 4.06 0.00 -2.39; W -4.11 0.00 -2.39"}}, "clean_surface": {"work_function_eV": {"PBEsol": 4.35, "r²SCAN+rVV10": 4.4, "RPBE": 4.12}, "top_layer's_d_band_centre_from_the_Fermi_level_eV": {"PBEsol": {"W": -0.02}}, "largest_Hirshfeld_moment_of_an_atom_muB": {"PBEsol": 0.0, "r²SCAN+rVV10": 0.44, "RPBE": 0.0}}, "free_atom": {"moment_muB": {"PBEsol": 2.0, "r²SCAN+rVV10": 2.0, "RPBE": 2.0}, "has_fractional_occupations_in": ["PBEsol"]}, "notes_on_the_results": {"doubts": ["For the lowest site, saddle of the hop in the easiest direction, saddle of the hop in another direction and clean slab, the program warned in r²SCAN+rVV10 that it couldn't confirm the electronic state as the lowest.", "The clean slab is magnetic in r²SCAN+rVV10 (up to 0.44 μB on an atom), but not in PBEsol and RPBE. That magnetism may be an error of the functional, which its values then carry."]}, "run_times": ["r²SCAN+rVV10 relaxation of a bulk metal in the DFT code (1 atoms): 9 s on 8 vCPUs (AMD EPYC).", "r²SCAN+rVV10 relaxation of a clean slab (84 atoms): 4,214 s on 16 vCPUs (AMD EPYC).", "PBEsol relaxation of a bulk metal in the DFT code (1 atoms): 8 s on 8 vCPUs (AMD EPYC).", "PBEsol relaxation of a clean slab, 2 runs (84 atoms): 179 to 301 s each on 16 vCPUs (AMD EPYC).", "search for sites and paths on the learned potential PET-MAD-S v1.6.0 (85 atoms): 164 s on 8 vCPUs (Intel Xeon).", "PBEsol single points that steer the search in the DFT code, 3 runs (85 atoms): 11 to 18 s each on one H100.", "search for sites and paths on the learned potential PET-MAD-S v1.6.0, corrected to the DFT points so far, 2 runs (85 atoms): 254 to 425 s each on 8 vCPUs (Intel Xeon).", "PBEsol points that settle a minimum, and its search for lower states, in the DFT code (85 atoms): 34 s on one H100.", "PBEsol points that settle a saddle, and its search for lower states, in the DFT code, 2 runs (85 atoms): 39 to 55 s each on one H100.", "PBEsol single point of a clean slab, with the search for lower states, in the DFT code (84 atoms): 324 s on 16 vCPUs (AMD EPYC).", "PBEsol states of a free atom in the DFT code (1 atoms): 70 s on 8 vCPUs (AMD EPYC).", "PBEsol single points for the adatom's vibrations in the DFT code, 3 runs (85 atoms): 21 to 23 s each on one H100.", "r²SCAN+rVV10 single point of a clean slab, with the search for lower states, in the DFT code (84 atoms): 3,521 s on 16 vCPUs (AMD EPYC).", "r²SCAN+rVV10 states of a free atom in the DFT code (1 atoms): 148 s on 8 vCPUs (AMD EPYC).", "r²SCAN+rVV10 points that settle a minimum, and its search for lower states, in the DFT code (85 atoms): 121 s on one H100.", "r²SCAN+rVV10 points that settle a saddle, and its search for lower states, in the DFT code, 2 runs (85 atoms): 161 to 178 s each on one H100.", "RPBE relaxation of a bulk metal in the DFT code (1 atoms): 7 s on 8 vCPUs (AMD EPYC).", "RPBE relaxation of a clean slab, 2 runs (84 atoms): 270 to 388 s each on 16 vCPUs (AMD EPYC).", "RPBE single point of a clean slab, with the search for lower states, in the DFT code (84 atoms): 469 s on 16 vCPUs (AMD EPYC).", "RPBE states of a free atom in the DFT code (1 atoms): 39 s on 8 vCPUs (AMD EPYC).", "RPBE points that settle a minimum, and its search for lower states, in the DFT code (85 atoms): 34 s on one H100.", "RPBE points that settle a saddle, and its search for lower states, in the DFT code, 2 runs (85 atoms): 43 to 56 s each on one H100."]}